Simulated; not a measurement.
{"formula": "La3Rh2Cu2Ge4", "space_group": "Immm", "property": "orbital make-up of the electronic states", "method": {"name": "r²SCAN, with Löwdin's projections of the states", "program": "our DFT code", "known_error": "In our tests on 61 crystals, our DFT code and VASP agreed within 0.05 eV on a centre and 1 point on a share nine times in ten, but another choice of orbitals often changes a share by 10 to 60% of itself, and typically moves a centre by 0.1 eV, or by 0.3 for an early metal's d and 0.7 for a metal's p."}, "notes": ["Our DFT code projects the states on free atoms' orbitals, made orthogonal by Löwdin's method, and our own script averages over energy, so counts and shares are approximate.", "A shell's centre is the mean energy of the middle 80% of its filled states, over all its element's atoms, and its marks are the means around their 10% and 90% points. Its count includes its share of the bonds, so a formally empty shell has one too.", "Energies are from the Fermi level, and states are counted down to −12 eV, or −17 for La 5d, Ge 4s and Ge 4p. A shell may have gaps between its marks, so its centre is a mean and needn't be a level. Weight in a distant band can pull a mark far out, and the centre too.", "Densities of states are of both spins, and are converged to about 5%, except beside narrow peaks and in dips. Those at the Fermi level are averaged over about 0.1 eV, so beside a steep edge they take in its tail.", "The rest of the states lies in shells that aren't named, such as most elements' outer s, or in no orbital, as between the atoms. Most metals' empty p shells aren't projected on, so their neighbours' counts and shares take in part of that weight.", "The d shell of La is wide enough to take in part of the neighbours' states, so its weight in the filled states and at the Fermi level can be too high.", "The f shell of La is empty in the free atom, so its count is mixed in from other states, and its weight in the filled states and at the Fermi level depends much on the projection."], "values": {"filled_shells": {"La 5d": {"electrons_per_atom": 2.1, "centre_eV": -2.39, "lower_mark_eV": -7.4, "upper_mark_eV": -0.3}, "La 4f": {"electrons_per_atom": 0.2, "centre_eV": -1.92, "lower_mark_eV": -5.0, "upper_mark_eV": -0.3}, "Rh 4d": {"electrons_per_atom": 8.3, "centre_eV": -2.95, "lower_mark_eV": -4.7, "upper_mark_eV": -1.5}, "Cu 3d": {"electrons_per_atom": 9.7, "centre_eV": -3.41, "lower_mark_eV": -4.0, "upper_mark_eV": -2.6}, "Ge 4s": {"electrons_per_atom": 1.4, "centre_eV": -8.94, "lower_mark_eV": -9.9, "upper_mark_eV": -4.7}, "Ge 4p": {"electrons_per_atom": 3.0, "centre_eV": -2.89, "lower_mark_eV": -5.2, "upper_mark_eV": -0.7}}, "states_at_the_fermi_level_per_eV_per_atom": 0.54, "mean_states_per_eV_per_atom_in_ranges_from_the_fermi_level": {"−1.5 to 0 eV": 0.55, "−0.3 to 0 eV": 0.48, "0 to 0.3 eV": 0.55, "0 to 1.5 eV": 0.52}, "shares_at_the_fermi_level_percent": {"La 5d": 48, "Ge 4p": 19, "Rh 4d": 15, "La 4f": 4, "Cu 3d": 4, "Ge 4s": 2, "the rest": 9}, "states_at_the_fermi_level_per_eV_per_atom_of_its_element": {"La 5d": 0.96, "La 4f": 0.078, "Rh 4d": 0.45, "Cu 3d": 0.11, "Ge 4s": 0.028, "Ge 4p": 0.29}}, "structure": {"cell": {"a": 4.258, "b": 4.227, "c": 24.803}, "sites": [["La", "2a", 0, 0, 0], ["La", "4j", 0.5, 0, 0.3512], ["Rh", "4i", 0, 0, 0.2493], ["Cu", "4j", 0.5, 0, 0.097], ["Ge", "4i", 0, 0, 0.4485], ["Ge", "4j", 0.5, 0, 0.1965]], "relaxed_in": "r²SCAN", "starting_structure": "a calculated one from the Open Quantum Materials Database"}, "ground_state": {"method": "r²SCAN", "program": "our DFT code", "energy_above_hull_meV_per_atom": 2, "magnetic_order": "none"}, "notes_on_the_results": {"notes": ["Within 1.5 eV of the Fermi level the density of states, per eV and atom and averaged over about 0.1 eV, is highest (0.81) at +0.45 eV. Within 1.5 eV of the Fermi level it is lowest (0.30) at the upper end of that range."]}, "run_times": {"this_property": ["Our DFT code, r²SCAN single point with density of states (11 atoms, 9×9×9 k-mesh, 16×16×16 k-mesh for the density of states): 75 s on 16 vCPUs (AMD EPYC)."]}}